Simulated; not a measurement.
{"reaction": "[Ir(NH₃)₃(H₂O)₃]³⁺ + NH₃ ⇌ [Ir(NH₃)₄(H₂O)₂]³⁺ + H₂O", "what": "Binding of NH₃, to give Ir(III) with 4 × ammonia, at a net charge of +3", "ligand": {"name": "ammonia", "as_a_neutral_molecule": "NH₃", "SMILES_without_its_movable_protons,_and_with_its_donors_numbered": "[NH3:1]"}, "about": "An equilibrium in water at 25 °C and infinite dilution, of the sort that decides what wet etches, cleans and polishes dissolve and keep in solution. A complex here has one central atom, and is given in its lowest form found, with whatever number of bound waters that has. Ions and ligands are crossed to fill series, so many of these species would really precipitate, polymerise or react further, or form too slowly to be seen, and none of that is considered.", "series": ["Binding of NH₃, to give M(III) with 4 × ammonia, at a net charge of +3", "Binding of L, with a charge of 0, to give Ir(III) with 4 × L, at a net charge of +3", "Binding of NH₃, to give Ir(III) with n × ammonia, at a net charge of +3"], "method": {"solvent": "There are two models of the water, both inside a continuum. The fuller one gives each solute 12 explicit outer waters, beyond any that are bound to its centre. The other has no outer waters. The continuum has no hydrogen bonds, and hydrates small or highly charged ions too weakly, so without outer waters a reaction that neutralises charge is often too favourable by many powers of ten.", "structures": "The learned potential OrbMol-v2, with a cheap continuum and corrections from DFT, searched the number of bound waters, the donors, the protons' places, the shape and the conformation. The lowest forms were then relaxed in B3LYP-D4 by PySCF, in C-PCM water with SMD's radii, with def2-SVP on H to F, def2-TZVP on heavier atoms (less the main groups' f functions), and diffuse functions on N, chalcogens and halogens. They were ranked by their free energy in ωB97M-V, the main method, less 8 kJ/mol for each bound water, which is our estimate of its gain from outer waters. The lowest was given outer waters, as were any close second and any likely form with one or two more bound waters, which may last only among outer ones. The lowest of those was then taken, by that method and the potential's vibrations, or by DFT's own where those were in doubt. It's used in every method. The model with no outer waters uses the form from which that cluster was begun, which needn't be its own lowest. Except under its clusters, a species is described below as it is with no outer waters.", "outer_waters": "The learned potential searched about 250 arrangements of the outer waters on that form, and B3LYP-D4 relaxed the whole of the likeliest cluster in which the solute keeps its protons and ligands. Its vibrations are from one-sided differences of DFT's forces, less the potential's estimate of their anharmonic error. A solute X has the chemical potential of X(H₂O)₁₂, less that of (H₂O)₁₂ at a twelfth of the liquid's concentration. One minimum so stands for the liquid's many arrangements. Bound waters may come off as it relaxes, which leaves more than 12 outer ones, and those further ones are subtracted at water's own chemical potential. The solute's conformation isn't searched again among the waters, so it may keep an inner hydrogen bond that they would really open. A free ligand, or an ion with only water's ligands, usually has the mean of two or three independent searches. Any CCSD(T) value with outer waters is ωB97M-V's, plus what CCSD(T) changes in the reaction without them, in which each proton is for this counted as H₃O⁺ less H₂O. There is none if a species has another form among the waters.", "free_energies": "All methods share the terms for nuclear motion: a rigid rotor with B3LYP-D4's unscaled harmonic vibrations, from differences of its forces, with Grimme's free-rotor entropy for modes under about 100 cm⁻¹. Small imaginary wavenumbers, which waters' nearly free turns often give, count as real. The terms include the spin's multiplicity and the symmetry number, which for a complex and its clusters is that of its donors on the nearest ideal polyhedron, halved if it's chiral and its ligand isn't. A linear complex has the whole molecule's, if that is larger. Other forms, conformers and orbital degeneracy aren't counted. Solutes are at 1 mol/L, and water is the pure liquid.", "energies": "Final energies are single points by PySCF, in the def2-TZVPD basis with density fitting, in SMD's continuum of water at 25 °C, with SMD18's radii for Br and I and at least 2 Å for each metal. Elements past Kr have def2's scalar-relativistic core potentials, and there is no other relativity, no spin–orbit coupling and no counterpoise correction. The second continuum is C-PCM, with 1.2 times the van der Waals radii (1.32 Å for H, and at least 2.4 Å for metals) and no surface tensions. The values in a vacuum are on the same structures. There most ions with two or more negative charges don't bind their last electrons, which only the basis holds in. CCSD(T) is a composite estimate of its basis limit in a vacuum, with ωB97M-V's solvation energy added: Hartree–Fock in quadruple zeta, MP2's correlation extrapolated from triple and quadruple zeta (both by PySCF), and Psi4's DLPNO-CCSD(T) less its local MP2 in triple zeta, with its normal cut-offs, but for a tight one on pairs and looser ones on triples. The bases are jun-cc-pV(n+d)Z for H, B to F and Al to Cl, cc-pwCVnZ for the d block, and aug-cc-pwCVnZ less its highest diffuse shell for the heavier p block, with core potentials from Cu on. The d block's outer cores and the heavier p block's d shells are correlated, and other cores are frozen. On 14 small reactions of ours, the local approximation was 0.014 eV (0.6% of their mean size) from canonical CCSD(T) on average, and at most 0.04 eV (3%), and bound every complex a little too weakly.", "water": "With outer waters, a water molecule's chemical potential is the step from (H₂O)₁₂ to (H₂O)₁₃, by the means of about 16 searches of each. Without them, it's that of one molecule in the continuum, at 55.34 mol/L.", "properties": "Charges, spins and Wiberg's bond orders are of ωB97M-V's orbitals in SMD, in intrinsic atomic orbitals that are built on the free atoms' Hartree–Fock orbitals. The frontier levels are that calculation's too, where the lowest empty one is often a diffuse state, and the dipole is about the centre of mass.", "tests": "Of 464 species that were searched again with twice the starts, 13 came out over 14 kJ/mol lower with outer waters, which is 2.5 powers of ten in a constant, and 13 as much higher. The largest fall was 25 kJ/mol. Of 925 searches of outer waters on ions that had several, 1 ended over 25 kJ/mol above their middle one, or the lower of two. Such a stray is left out, but wouldn't be noticed in a complex with a ligand, which nearly always has only one. In 189 reactions with no outer waters, ωB97M-V/def2-QZVPPD was 2.9 kJ/mol from the main method on average (4.2% of their free energies' mean size). In 189 reactions with no outer waters, ωB97M-V by Psi4 was 0.9 kJ/mol from the main method on average (1.3% of their free energies' mean size).", "runs": "The runs below include those on rival forms, whose warnings needn't apply to the forms that are used."}, "results": [{"model": "with 12 outer waters", "equation": "[Ir(NH₃)₃(H₂O)₃]³⁺ + NH₃ ⇌ [Ir(NH₃)₄(H₂O)₂]³⁺ + H₂O", "known_error": "Against 553 binding constants that were measured, or follow from measured constants, ωB97M-V's values with 12 outer waters were 2.5 powers of ten off on average (50% of their mean size), with a mean error of +1.8. The other methods' average misses were: PBE0-D3(BJ) 3.3, r²SCAN-D4 2.9, CCSD(T) 2.5 (on 131). Between like-charged cases that differ only in the ion or the ligand, the 2741 changes were off by 67% of their measured mean size, and 92% of the 1754 of a power of ten or more had the right sign. Within one oxidation state, the 2708 changes were off by 67% of their measured mean size, and 92% of the 1736 of a power of ten or more had the right sign. The check of ωB97M-V, whose marks were 2 powers of ten, 50% and 85%, was missed. For the 270 with a ligand that we class, like this one, as binding by one donor, the mean error was +0.3, with a standard deviation of 1.9. For the 23 with this ligand, the mean error was +1.3, with a standard deviation of 1.1. Too few have this case's charges or this ion to give an error for those.", "scatter": "Independent searches of one solute's outer waters scatter by about 6 kJ/mol, which here is a standard deviation of about 1.5 in the value.", "log₁₀ K of binding": {"ωB97M-V": 8.5, "PBE0-D3(BJ)": 9.2, "r²SCAN-D4": 9.1, "CCSD(T)": 9.4}, "agreement": "The 4 methods agree in sign, and span 0.9, or 11% of ωB97M-V's value. They share the structures and the model of the water, whose errors aren't in that spread."}, {"model": "with no outer waters", "equation": "[Ir(NH₃)₃(H₂O)₃]³⁺ + NH₃ ⇌ [Ir(NH₃)₄(H₂O)₂]³⁺ + H₂O", "known_error": "Against 553 binding constants that were measured, or follow from measured constants, ωB97M-V's values with no outer waters were 9.3 powers of ten off on average (185% of their mean size), with a mean error of +9.3. The other methods' average misses were: PBE0-D3(BJ) 10.0, r²SCAN-D4 10.1, LC-ωPBE-D3(BJ) 10.4, CCSD(T) 9.1 (on 188). Between like-charged cases that differ only in the ion or the ligand, the 2741 changes were off by 121% of their measured mean size, and 93% of the 1754 of a power of ten or more had the right sign. Within one oxidation state, the 2708 changes were off by 120% of their measured mean size, and 93% of the 1736 of a power of ten or more had the right sign. The check of ωB97M-V, whose marks were 2 powers of ten, 50% and 85%, was missed. For the 270 with a ligand that we class, like this one, as binding by one donor, the mean error was +6.9, with a standard deviation of 5.1. For the 23 with this ligand, the mean error was +3.0, with a standard deviation of 1.5. Too few have this case's charges or this ion to give an error for those.", "log₁₀ K of binding": {"ωB97M-V": 11.7, "PBE0-D3(BJ)": 12.8, "r²SCAN-D4": 12.0, "LC-ωPBE-D3(BJ)": 12.8, "CCSD(T)": 12.6}, "agreement": "The 5 methods agree in sign, and span 1.1, or 9% of ωB97M-V's value. They share the structures and the model of the water, whose errors aren't in that spread.", "in_another_continuum": {"ωB97M-V in C-PCM": 12.4}}], "free_energy's_parts_kJ_per_mol": {"ωB97M-V energy in a vacuum": -97.4, "ωB97M-V SMD solvation": 17.6, "B3LYP-D4 nuclear motion, with spin and symmetry": 12.9, "total with no outer waters": -66.8, "ωB97M-V change to the model with outer waters": 18.6, "total with 12 outer waters": -48.3}, "species": [{"species": "[Ir(NH₃)₃(H₂O)₃]³⁺", "spin": "singlet", "spins_tried": ["singlet"], "coordination_number": 6, "shape": "octahedral", "opposite_each_other": ["H₂O and NH₃", "H₂O and NH₃", "H₂O and NH₃"], "bonds_to_the_centre": [{"donor": "NH₃", "B3LYP-D4_lengths_Å": [2.058, 2.059, 2.059], "ωB97M-V_bond_orders": [0.54, 0.53, 0.53]}, {"donor": "H₂O", "B3LYP-D4_lengths_Å": [2.114, 2.115, 2.115], "ωB97M-V_bond_orders": [0.31, 0.3, 0.31]}], "ωB97M-V_charges_e": {"Ir": 1.24, "NH₃, on average": 0.37, "H₂O, on average": 0.22}, "most_positive_proton": {"on": "O", "ωB97M-V_charge_e": 0.45, "B3LYP-D4_bond_length_Å": 0.974}, "ωB97M-V_levels_eV": {"highest filled": -10.337, "lowest empty": 0.386}, "ωB97M-V_dipole_D": 3.28, "ωB97M-V_SMD_solvation_energy_kJ_per_mol": -1894.0, "CCSD_T1_diagnostic": 0.0137, "B3LYP-D4_zero_point_energy_kJ_per_mol": 520.7, "symmetry_number": 3, "searched": {"relaxations by the learned potential": 352, "constitutions ranked by DFT": 6, "forms that DFT began to relax": 7}, "its_clusters_with_outer_waters": [{"hydrogen_bonds_given_to_the_outer_waters": 12, "hydrogen_bonds_taken_from_them": 1, "ωB97M-V_charge_on_them_e": 0.7, "B3LYP-D4_bonds_to_the_centre_Å": {"NH₃": [2.064, 2.064, 2.068], "H₂O": [2.098, 2.112, 2.121]}, "ωB97M-V_chemical_potential_less_that_with_no_outer_waters_kJ_per_mol": -48.6}]}, {"species": "NH₃", "spin": "singlet", "most_positive_proton": {"on": "N", "ωB97M-V_charge_e": 0.304, "B3LYP-D4_bond_length_Å": 1.023}, "ωB97M-V_most_negative_donor's_charge_e": -0.91, "ωB97M-V_levels_eV": {"highest filled": -10.225, "lowest empty": 1.528}, "ωB97M-V_dipole_D": 2.06, "ωB97M-V_SMD_solvation_energy_kJ_per_mol": -13.8, "CCSD_T1_diagnostic": 0.0081, "B3LYP-D4_zero_point_energy_kJ_per_mol": 88.7, "symmetry_number": 3, "searched": {"relaxations by the learned potential": 88, "constitutions ranked by DFT": 1, "forms that DFT began to relax": 1}, "its_clusters_with_outer_waters": [{"hydrogen_bonds_given_to_the_outer_waters": 0, "hydrogen_bonds_taken_from_them": 1, "ωB97M-V_charge_on_them_e": -0.11, "ωB97M-V_chemical_potential_less_that_with_no_outer_waters_kJ_per_mol": 13.4}, {"hydrogen_bonds_given_to_the_outer_waters": 0, "hydrogen_bonds_taken_from_them": 1, "ωB97M-V_charge_on_them_e": -0.12, "ωB97M-V_chemical_potential_less_that_with_no_outer_waters_kJ_per_mol": 7.4}, {"hydrogen_bonds_given_to_the_outer_waters": 1, "hydrogen_bonds_taken_from_them": 1, "ωB97M-V_charge_on_them_e": -0.1, "ωB97M-V_chemical_potential_less_that_with_no_outer_waters_kJ_per_mol": 12.0}]}, {"species": "[Ir(NH₃)₄(H₂O)₂]³⁺", "spin": "singlet", "spins_tried": ["singlet"], "coordination_number": 6, "shape": "octahedral", "opposite_each_other": ["H₂O and NH₃", "H₂O and NH₃", "NH₃ and NH₃"], "bonds_to_the_centre": [{"donor": "NH₃", "B3LYP-D4_lengths_Å": [2.062, 2.062, 2.098, 2.099], "ωB97M-V_bond_orders": [0.53, 0.53, 0.44, 0.44]}, {"donor": "H₂O", "B3LYP-D4_lengths_Å": [2.121, 2.122], "ωB97M-V_bond_orders": [0.3, 0.3]}], "ωB97M-V_charges_e": {"Ir": 1.2, "NH₃, on average": 0.34, "H₂O, on average": 0.22}, "most_positive_proton": {"on": "O", "ωB97M-V_charge_e": 0.449, "B3LYP-D4_bond_length_Å": 0.974}, "ωB97M-V_levels_eV": {"highest filled": -10.246, "lowest empty": 0.449}, "ωB97M-V_dipole_D": 0.45, "ωB97M-V_SMD_solvation_energy_kJ_per_mol": -1859.4, "CCSD_T1_diagnostic": 0.0136, "B3LYP-D4_zero_point_energy_kJ_per_mol": 557.3, "symmetry_number": 2, "searched": {"relaxations by the learned potential": 220, "constitutions ranked by DFT": 3, "forms that DFT began to relax": 9}, "B3LYP-D4_harmonic_wavenumbers_cm⁻¹": "61 71 80 96 105 148 185 192 198 214 216 228 235 249 256 421 427 464 515 527 536 619 690 751 758 796 816 821 843 845 852 867 920 1323 1326 1357 1365 1585 1587 1589 1591 1591 1595 1598 1600 1614 1634 3419 3420 3422 3425 3514 3516 3516 3516 3522 3523 3525 3526 3710 3712 3778 3781", "B3LYP-D4_atoms_Å": "Ir 0.000 0.000 0.000; N -1.736 -1.178 -0.061; H -1.640 -1.942 -0.739; H -1.971 -1.615 0.838; H -2.564 -0.642 -0.344; N 1.735 1.179 0.005; H 2.439 0.834 -0.656; H 2.197 1.226 0.920; H 1.532 2.147 -0.267; N -0.662 0.973 1.692; H -1.155 1.842 1.454; H -1.316 0.413 2.251; H 0.101 1.238 2.325; N 0.919 -1.440 1.154; H 0.290 -1.843 1.858; H 1.253 -2.225 0.582; H 1.735 -1.087 1.667; O 0.634 -1.027 -1.744; O -0.905 1.519 -1.173; H -1.879 1.523 -1.187; H 1.597 -1.136 -1.837; H 0.336 -0.612 -2.573; H -0.628 1.517 -2.107", "its_clusters_with_outer_waters": [{"hydrogen_bonds_given_to_the_outer_waters": 11, "hydrogen_bonds_taken_from_them": 0, "ωB97M-V_charge_on_them_e": 0.53, "B3LYP-D4_bonds_to_the_centre_Å": {"NH₃": [2.065, 2.071, 2.097, 2.098], "H₂O": [2.116, 2.121]}, "ωB97M-V_chemical_potential_less_that_with_no_outer_waters_kJ_per_mol": -28.1}], "the_first_cluster's_B3LYP-D4_atoms_Å": "Ir 0.000 0.000 0.000; N -1.624 -1.153 -0.659; H -1.358 -2.105 -0.945; H -2.352 -1.264 0.050; H -2.085 -0.732 -1.470; N 1.652 1.143 0.605; H 2.392 1.125 -0.104; H 2.068 0.802 1.482; H 1.409 2.127 0.749; N -1.047 0.597 1.677; H -1.628 1.417 1.479; H -1.688 -0.142 2.002; H -0.458 0.843 2.484; N 0.720 -1.656 1.014; H -0.022 -2.159 1.510; H 1.158 -2.332 0.377; H 1.419 -1.399 1.721; O 1.062 -0.539 -1.755; O -0.714 1.714 -1.015; H -1.688 1.850 -0.829; H 1.231 -1.525 -1.811; H 0.527 -0.286 -2.543; H -0.667 1.544 -1.989; O -1.077 -1.522 4.753; H -1.424 -1.782 5.620; H -0.265 -2.076 4.609; O -0.708 0.642 -3.498; H -0.536 1.080 -4.345; H -1.682 0.487 -3.453; O -3.326 1.862 -0.591; H -3.715 1.216 0.061; H -3.764 2.712 -0.433; O 0.266 0.854 4.356; H -0.277 0.085 4.657; H 0.323 1.458 5.111; O 2.363 -0.428 3.213; H 1.709 0.132 3.703; H 3.235 -0.200 3.569; O 1.282 -2.790 4.273; H 1.771 -2.024 3.892; H 1.244 -3.444 3.557; O -4.477 -0.025 0.955; H -4.660 -0.640 0.207; H -3.928 -0.535 1.584; O 1.447 -3.138 -1.578; H 2.030 -3.610 -2.191; H 0.559 -3.565 -1.651; O -1.134 -4.012 -1.565; H -1.536 -4.253 -2.415; H -1.323 -4.761 -0.978; O -2.785 -1.655 2.605; H -2.581 -2.472 2.126; H -2.214 -1.676 3.413; O -3.410 0.356 -2.906; H -3.992 0.677 -3.613; H -3.471 1.027 -2.184; O -4.909 -1.508 -1.368; H -4.390 -0.946 -1.984; H -4.456 -2.365 -1.373"}], "run_times": ["a search by a learned potential (OrbMol-v2, with a cheap continuum), with single points by B3LYP-D4 in C-PCM water in PySCF, 3 runs (3 to 22 atoms): 18 to 183 s each on 8 vCPUs (AMD EPYC, Intel Xeon).", "relaxation of the likeliest forms by B3LYP-D4 in C-PCM water, in PySCF, 2 runs (22 to 23 atoms): 536 to 663 s each on 8 vCPUs (AMD EPYC).", "a search by a learned potential (OrbMol-v2, with a cheap continuum), with single points and forces by B3LYP-D4 in C-PCM water in PySCF (25 atoms): 319 s on 8 vCPUs (AMD EPYC).", "relaxation of the likeliest forms by B3LYP-D4 in C-PCM water, in PySCF, 2 runs (3 to 4 atoms): 17 to 23 s each on 4 vCPUs (AMD EPYC).", "vibrations by B3LYP-D4 in C-PCM water, in PySCF, 2 runs (3 to 4 atoms): 5 to 7 s each on 4 vCPUs (AMD EPYC).", "def2-TZVPD single points in PySCF, in four functionals in SMD water, and in ωB97M-V also in C-PCM and a vacuum, 8 runs (3 to 23 atoms): 11 to 547 s each on 4 vCPUs (AMD EPYC, Intel Xeon).", "vibrations by B3LYP-D4 in C-PCM water, in PySCF, 2 runs (22 to 23 atoms): 436 to 582 s each on 16 vCPUs (AMD EPYC, Intel Xeon).", "a search of outer waters by a learned potential (OrbMol-v2, with a cheap continuum), 5 runs (40 to 59 atoms): 514 to 1,364 s each on 32 vCPUs (AMD EPYC).", "relaxation with outer waters by B3LYP-D4 in C-PCM water, in PySCF, 5 runs (40 to 59 atoms): 252 to 1,235 s each on 16 vCPUs (AMD EPYC, Intel Xeon).", "vibrations with outer waters by B3LYP-D4 in C-PCM water, in PySCF, 7 runs (40 to 59 atoms): 763 to 3,023 s each on 32 vCPUs (AMD EPYC, Intel Xeon).", "def2-TZVPD single points in PySCF, in three functionals in SMD water, 2 runs (58 to 59 atoms): 1,222 to 1,906 s each on 16 vCPUs (AMD EPYC).", "def2-TZVPD single points in PySCF, in three functionals in SMD water, 3 runs (40 atoms): 663 to 699 s each on 8 vCPUs (AMD EPYC).", "a search by a learned potential (OrbMol-v2, with a cheap continuum), with single points and forces by B3LYP-D4 in C-PCM water in PySCF (23 atoms): 193 s on 16 vCPUs (AMD EPYC)."]}